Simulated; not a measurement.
{"formula": "CaMoO3", "space_group": "C2/c", "property": "surface energy and band edges", "of": {"face": "(0 0 1)", "terminations": ["half a plane of Mo, with O at 0.61 Å beneath it as cut", "half a plane of Mo, with O at 0.61 Å beneath it as cut"]}, "method": {"name": "r²SCAN+U (U = 2.7 eV on Mo) on a slab", "program": "dft"}, "notes": ["The cut leaves half of one plane on each side, and a face that ends in a whole plane can have very different values.", "The cut breaks 11.1 Mo–O (1.91 to 2.01 Å) and 7.4 Ca–O (2.29 Å) bonds per nm², besides 7.4 Ca–O (3.05 Å) contacts, for the two new faces together.", "The slab's two sides end in the same planes, but their atoms may lie differently, so its energy and stress are their means, and any pair of numbers has one for each.", "In the slab, the orbitals that have a U started from the crystal's own filling. The free atoms were slightly shaken. The outer ions' other fillings weren't searched, and one may lie lower.", "The slab is bare and stoichiometric. A learned potential (PET-OMat) chose its cut and starting positions, from which r²SCAN+U relaxed it.", "The remaining notes are on the crystal's structure and ground state.", "The gap in r²SCAN+U may be too narrow, but a U on Mo or W can also open a gap in a crystal that is really a metal.", "r²SCAN+U can choose the wrong magnetic order, or give one to a crystal that really has none."], "caution": "Some of these results are doubtful; see the notes after them.", "values": {"mean_surface_energy_J_per_m2": null, "ionisation_energy_eV": null, "electron_affinity_eV": null}, "structure": {"cell": {"a": 9.697, "b": 5.569, "c": 9.579, "beta": 109.68}, "sites": [["Ca", "8f", 0.1344, 0.2243, 0.6333], ["Mo", "4c", 0.25, 0.25, 0], ["Mo", "4e", 0, 0.2577, 0.25], ["O", "8f", 0.076, 0.2369, 0.0687], ["O", "8f", 0.1538, 0.4792, 0.8507], ["O", "8f", 0.1641, 0.0117, 0.3524]], "relaxed_in": "r²SCAN+U (U = 2.7 eV on Mo)", "starting_structure": "a calculated one from the Alexandria database", "slab": {"atoms": 80, "thickness_A": 18.0, "surface_cell": {"a": 5.59, "b": 9.66, "gamma": 90.3}}}, "ground_state": {"method": "r²SCAN+U", "program": "dft", "energy_above_hull_meV_per_atom": 31, "magnetic_order": "antiferromagnetic"}, "notes_on_the_results": {"notes": ["Those differ slightly, which adds to the error of any difference between the runs, and can by itself fail a check.", "The slab, or the cell that it's set against, may not have kept the crystal's state of spins and orbitals. More than 3.5 Å below the face, neighbouring atoms move 1.2 Å against each other as the slab relaxes, so it may no longer be a piece of this crystal. So its figures are unreliable, and none is given as a value.", "The remaining notes are on the crystal's structure and ground state.", "Started from a learned potential's guess instead, DFT relaxes the crystal into another form, with space group C2/c and 12.14 Å³ per atom, which is 4 meV per atom lower.", "The crystal lies 31 meV per atom above another structure of this formula, one from the Materials Project in space group P2_1/c.", "In its magnetic order, a distortion shifts atoms by up to 0.02 Å, which is averaged out in the structure that is given."], "on_the_method": {"known_error": "None applies, since it gives no value."}}, "run_times": {"this_property": ["The learned potential PET-OMat, first guess at the structure, which DFT may not use (40 atoms): 11 s on 4 vCPUs (AMD EPYC).", "The learned potential PET-OMat, screening and relaxations of candidate slabs, 5 runs: from 8 s (at most 96 atoms) to 17 min (at most 200 atoms, 10 faces) on 16 vCPUs, summing to 35 min.", "r²SCAN+U relaxation in a fixed cell, 6 runs (spin-polarised): from 71 s (40 atoms, 36 k-points, 7 steps) to 23 min (80 atoms, 6 k-points, cell with vacuum, 24 steps) on 16 vCPUs, summing to 41 min.", "r²SCAN+U single point, 9 runs (spin-polarised): from 20 s (40 atoms, 40 k-points) to 4.6 min (120 atoms, 9 k-points, cell with vacuum) on 16 vCPUs, summing to 13 min.", "r²SCAN+U single point (120 atoms, 60 k-points, spin-polarised, cell with vacuum): 35 min on 32 vCPUs (Intel Xeon).", "r²SCAN+U single point (120 atoms, 12 k-points, spin-polarised, cell with vacuum): 67 min on 32 vCPUs (Intel Xeon).", "r²SCAN+U single point with band energies (40 atoms, 18 k-points, bands at 1 k-point, spin-polarised): 19 s on 16 vCPUs (AMD EPYC).", "HSE06 single point with band energies, 2 runs (40 atoms, 18 k-points, bands at 6 k-points, spin-polarised): 2.2 min each on 32 vCPUs (Intel Xeon).", "PBEsol+U single point, 2 runs (40 atoms, 8 k-points, spin-polarised): 17 to 25 s each on 4 vCPUs (AMD EPYC).", "PBEsol+U search for the lowest filling of the orbitals (40 atoms, 8 k-points, spin-polarised, light settings): 3.7 min on 4 vCPUs (AMD EPYC).", "Together these used 81 vCPU-hours.", "These runs were for 4 cuts of its faces together."]}}